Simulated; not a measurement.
{"formula": "Ac4RhPtBr2", "space_group": "P2/m", "property": "optical response and colour of a metal", "method": {"name": "r²SCAN+rVV10", "program": "dft", "known_error": "In our tests on 21 metals, its reflectance near 633 nm missed the measured one by 4 percentage points in the median, but by 19 to 28 in copper, TiN and AuAl₂, and in an earlier test by 38 in VN."}, "notes": ["The spectrum is that of independent particles, without local fields or spin–orbit coupling. The free electrons' damping isn't calculated, but taken as 0.1 eV. The transitions between bands are smeared by 0.1 eV, and their lifetimes, which would smooth peaks and dips, are left out.", "A reflectance is a flat surface's at normal incidence, and the colour is that of its mirror reflection in daylight. They and ε are means over polarisations. The film is free-standing and has that mean ε, and the sunlight is AM1.5G. The sphere is far smaller than the wavelength, and a value for a range is a mean over photon energy.", "The lowest plasmon is taken as the first energy at which ε₁ rises through zero with an ε₂ under 2, or under 5 if that zero is sharp. The strongest peak of energy loss can lie far higher. Over 8 eV ε₁ often grazes zero, so the plasmon can be many eV wide, and another zero could have counted. Its energy hasn't been tested against measurement."], "structure": {"cell": {"a": 7.576, "b": 4.345, "c": 8.534, "beta": 107.25}, "sites": [["Ac", "2m", 0.2628, 0, 0.8031], ["Ac", "2n", 0.2283, 0.5, 0.1972], ["Rh", "1a", 0, 0, 0], ["Pt", "1e", 0.5, 0.5, 0], ["Br", "1f", 0, 0.5, 0.5], ["Br", "1g", 0.5, 0, 0.5]], "relaxed_in": "r²SCAN+rVV10", "starting_structure": "a calculated one from the Alexandria database"}, "values": {"unscreened_plasma_energy_of_free_electrons_eV": 2.71, "least_unscreened_plasma_energy_over_polarisations_eV": 0.96, "polarisation_of_plasmon_and_onset": "in the direction in which the crystal conducts best", "lowest_plasmon_eV": 11.72, "interband_onset_eV": null, "reflectance_percent": {"450 nm": 29, "550 nm": 30, "633 nm": 41, "650 nm": 43}, "permittivity_at_633_nm": {"ε1": 1.6, "ε2": 9.1}, "interband_ε2": {"0.5 eV": 19, "0.75 eV": 20, "1 eV": 20, "1.25 eV": 14, "1.5 eV": 8.9, "2 eV": 8.5, "3 eV": 7.1, "5 eV": 6.0}, "colour_CIELAB": {"L*": 64, "a*": 8, "b*": 4, "C*": 9}, "sunlight_absorbed_by_an_opaque_piece_percent": 56, "daylight_through_a_10_nm_film_percent": 52, "width_of_hyperbolic_range_eV": 0.0, "absorption_of_a_small_sphere_in_water_um2_per_um3": {"400 to 700 nm": 22, "700 to 1350 nm": 7.7}, "mean_interband_ε2_from_800_to_2500_nm": 16}, "ground_state": {"method": "r²SCAN+rVV10", "program": "dft", "energy_above_hull_meV_per_atom": 0, "magnetic_order": "none"}, "notes_on_the_results": {"notes": ["The free electrons' plasma energy is 2.71 eV (3.3 along a, 3.2 along b and 1.0 perpendicular to the ab plane). The plasmon is given for light polarised in the direction in which the crystal conducts best. That polarisation's ε₁ first rises through zero at 2.12 eV, but with an ε₂ of 5.8 that is too damped to count as a plasmon. The lowest zero that is sharp, or has little loss, is the plasmon at 11.72 eV.", "Up to 8 eV, the mean ε₂ of the transitions between bands has local peaks of 8.4 at 4.2 eV and 5.6 at 6.4 eV. For light polarised in the direction in which the crystal conducts best, the ε₂ of the transitions between bands is already over 1 at 0.3 eV, the lowest energy that is looked at, so no onset is given. A clear window, in which it stays under 1 just above the plasmon, is looked for only where the plasmon lies under 5 eV.", "At 633 nm, by axis, ε is −1.5 + 7.0i along b, −1.4 + 6.3i along a and 7.7 + 14i perpendicular to the ab plane. Depending on the polarisation, the reflectance runs from 40 to 42%, a contrast of 2 points.", "Between 0.5 and 5 eV, a small sphere of it in water absorbs with its most prominent peak at 2.08 eV, where its cross-section for each volume is 24 μm² per μm³ and ε is −0.30 + 5.9i for the polarisation that absorbs most. By 5 eV that cross-section has risen further, to 64. The sphere's plasmon needs ε₁ near −3.5 and a small ε₂.", "From 0.35 eV to 2.12 eV, ε₁ is negative for one polarisation and positive for another, and that is the widest of several such stretches. But to count as hyperbolic it has to be larger in size than ε₂ in both, and no such range is 0.05 eV wide. Within that stretch it comes nearest at 0.40 eV, where ε is −40 + 41i along b and 3.2 + 2.8i perpendicular to the ab plane."]}, "run_times": {"this_property": ["r²SCAN+rVV10 single point with independent-particle optics (8 atoms, 240 k-points, 130 empty bands, k·p interpolation between the k-points): 43 min on 16 vCPUs (Intel Xeon)."]}}